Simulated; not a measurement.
{"formula": "Y2Cu2SnSi", "space_group": "P-6m2", "property": "Mössbauer parameters", "of": {"nucleus": "119Sn"}, "method": {"name": "r²SCAN", "program": "dft", "known_error": "In our tests its isomer shifts missed 27 measured ones by 0.12 mm/s on average, and its splittings were typically a quarter off, and too large for tin(II)."}, "notes": ["The parameters are for atoms at rest. Velocities are for the γ ray of 23.87 keV. The splitting has the sign of eQVzz, for the excited level's tabulated quadrupole moment Q of −132 mb (Stone, IAEA, INDC(NDS)-0833, 2021).", "The isomer shift is against CaSnO₃ or SnO₂, from the density at the nucleus by a straight line that is fitted to the measured shifts of 27 sites. How well it ranks similar crystals hasn't been tested.", "Spin–orbit coupling is left out, which can move the gradients at and beside Sn. In our tests it moved some heavy elements' by next to nothing, and Bi's in Bi₂Se₃ by over half."], "values": {"sites": {"Sn": {"isomer_shift_mm_per_s": 1.64, "quadrupole_splitting_mm_per_s": -0.4, "Vzz_1e21_V_per_m2": 4.86, "asymmetry": 0, "Vzz_axis": "along c"}}}, "structure": {"cell": {"a": 4.291, "c": 7.649}, "sites": [["Y", "2g", 0, 0, 0.2379], ["Cu", "1c", "1/3", "2/3", 0], ["Cu", "1f", "2/3", "1/3", 0.5], ["Sn", "1d", "1/3", "2/3", 0.5], ["Si", "1e", "2/3", "1/3", 0]], "relaxed_in": "r²SCAN", "starting_structure": "a calculated one from the Open Quantum Materials Database"}, "ground_state": {"method": "r²SCAN", "program": "dft", "energy_above_hull_meV_per_atom": 67, "magnetic_order": "none"}, "notes_on_the_results": {"notes": ["By Löwdin's projections, Sn's valence shell holds 1.36 s and 3.55 p electrons, of which the p orbital along the axis of Vzz holds 1.21 electrons, and the two across it 1.17 each on average. These counts move charge from anions to cations, so they compare only between sites with like neighbours, and to about 0.03 electron. In our tests an imbalance of under 0.2 electron followed the gradient poorly. In a few test crystals an s electron was worth about +3.6 mm/s of shift, and a p electron −0.4."]}, "run_times": {"this_property": ["r²SCAN single point with electric field gradients, 2 runs (6 atoms): 30 s (2,025 k-points) and 46 s (3,971 k-points) on 4 vCPUs (AMD EPYC).", "r²SCAN single point (6 atoms, 1,008 k-points): 17 s on 4 vCPUs (AMD EPYC).", "Together these used 6.2 vCPU-minutes."]}}